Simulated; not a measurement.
{"formula": "SrBiCuSe3", "space_group": "P2_1/m", "property": "lattice thermal conductivity", "of": {"temperature_K": 600}, "method": {"name": "the phonons' Boltzmann equation with three-phonon, four-phonon and isotope scattering, and wave-like tunnelling between branches, on forces from r²SCAN+rVV10", "program": "The DFT code, phono3py 4.13 and FourPhonon 1.3, with our own scripts for the force constants", "known_error": "In our tests near 300 K, some in PBEsol, crystals that were too anharmonic for this method or had imaginary modes came out at 0.3 to 4 times the measured value."}, "notes": ["The crystal is taken as perfectly ordered, and any mixing of its elements on one kind of site, as in a solid solution, would usually lower the conductivity, and greatly if their masses differ widely.", "An element's sites are numbered in the order in which the structure lists them.", "Wavevectors q are in the reciprocal axes of the conventional cell.", "The vibrations are calculated without spin–orbit coupling, which can shift them with such heavy atoms.", "The remaining notes are on the crystal's structure and ground state.", "The ground state's two gaps alone don't show whether spin–orbit coupling has inverted the bands.", "r²SCAN+rVV10 puts Cu's and Ag's filled d levels too high, so such a compound's gap is typically 0.6 to 1.1 eV too narrow, and can close.", "With spin–orbit coupling a gap in r²SCAN+rVV10 is usually too narrow, unless the bands are inverted, so it needn't be nearer the real one than the gap without."], "caution": "Some of these results are doubtful; see the notes after them.", "structure": {"cell": {"a": 8.704, "b": 4.108, "c": 8.971, "beta": 102.7}, "sites": [["Sr", "2e", 0.1774, 0.25, 0.2408], ["Bi", "2e", 0.6671, 0.25, 0.1624], ["Cu", "2e", 0.0724, 0.25, 0.5751], ["Se", "2e", 0.1025, 0.25, 0.8668], ["Se", "2e", 0.5707, 0.25, 0.8261], ["Se", "2e", 0.7842, 0.25, 0.4894]], "relaxed_in": "r²SCAN+rVV10", "starting_structure": "a calculated one from the Alexandria database"}, "values": {"conductivity_W_per_m_K": null}, "ground_state": {"method": "r²SCAN+rVV10", "program": "dft", "energy_above_hull_meV_per_atom": 25, "magnetic_order": "none"}, "notes_on_the_results": {"notes": ["The conductivity isn't settled, since in displacements as large as thermal motion's at 600 K the cubic forces are 33.6% of the harmonic ones, and we trust force constants of the lattice at rest only up to 30%. The fitted force constants give no imaginary phonon.", "Its phonons' widths are on average 18.2% of their frequencies, counting none as over 100%, where we trust this perturbation theory only up to 8%. The solution itself came to 0.63 W/(m K), as a mean over directions. That and the figures below may be far off, and count as no values. In our tests, crystals that were too anharmonic mostly came out at 0.4 to 0.9 times their measured conductivities, but CuI at 4 times. The force constants were fitted to the forces in 118 randomly displaced supercells, with Born charges found by perturbation theory with r²SCAN.", "By direction, the solution came to 0.56 W/(m K) along a, 0.84 along b and 0.47 along c, and its principal values are 0.47, 0.58 and 0.84. The lowest lies 11° from c.", "The heat capacity is 1.58 MJ/(m³ K). In displacements as large as classical thermal motion's, the cubic forces are 34% of the harmonic ones. The strongest bonds set that figure, which says little of a loosely held atom. Over all the modes, most of which carry little heat, the phonons' widths are on average 18.2% of their frequencies. Four-phonon collisions make 15% of the scattering of those that carry the heat.", "Half of the heat is carried by phonons below 28 cm⁻¹, and nine tenths below 80, in a spectrum that reaches 195. Half is carried by free paths of over 9.3 nm, in modes that hold 0.59% of the heat capacity. Half is carried by phonons that are faster than 1.7 km/s, and half by those that live longer than 4.8 ps. These medians follow whichever modes still carry the heat, so more scattering can raise them.", "By frequency, in steps of 20 cm⁻¹ from zero, the shares of the heat are 30, 40, 16, 4, 2 and 4%, with 4% above 120. By branch, counted from the lowest at each wavevector, the first 6 carry 31, 23, 21, 4, 3 and 2%, and the other 30 together 15%.", "These are the 8 modes with the largest shares of the heat on this mesh of 735 wavevectors, each with its number of equivalent wavevectors, its frequency, speed and lifetime, and their joint share: branch 3 at q = (0, 1/15, 0), ×2, 22 cm⁻¹, 3.9 km/s, 12 ps, 3.2%; branch 1 at q = (1/7, 0, 0), ×2, 10 cm⁻¹, 1.8 km/s, 57 ps, 3.1%; branch 3 at q = (1/7, 0, 0), ×2, 17 cm⁻¹, 3.0 km/s, 17 ps, 2.7%; branch 3 at q = (0, 1/15, 1/7), ×4, 27 cm⁻¹, 3.4 km/s, 7.9 ps, 2.7%; branch 1 at q = (0, 1/15, 0), ×2, 9 cm⁻¹, 1.7 km/s, 48 ps, 2.5%; branch 1 at q = (0, 0, 1/7), ×2, 9 cm⁻¹, 1.7 km/s, 49 ps, 2.4%; branch 2 at q = (1/7, 1/15, 0), ×4, 15 cm⁻¹, 1.8 km/s, 23 ps, 2.3%; branch 3 at q = (1/7, 0, −1/7), ×2, 23 cm⁻¹, 3.2 km/s, 11 ps, 2.0%. The modes nearest Γ also stand for the longer waves that the mesh misses, so their shares, and those of the lowest frequencies, depend on the mesh.", "It would be 12% higher without four-phonon scattering, the same with one isotope of each element, and the same by relaxation times, which treat every collision as resisting the flow. Tunnelling between modes gives 40% of it, or 0.25 W/(m K), which is left out of the shares of the heat above. Our own correction for the longest sound waves, which phono3py's mesh samples poorly, gives 9% of the conductivity. In grains of 100 nm, whose walls scatter every phonon, it is 0.57 W/(m K), or 90% as much. That includes 0.25 W/(m K) of tunnelling, which was calculated again with the walls' scattering added to the modes' widths. Of the heat in those grains, tunnelling aside, half is carried below 31 cm⁻¹ and nine tenths below 97, and the lowest three branches carry 71%. With tunnelling, the conductivity within such a grain is 0.50 W/(m K) along a, 0.77 along b and 0.42 along c. Tunnelling isn't calculated again for the mean values without four-phonon scattering and with one isotope of each element, but is held at 0.25 W/(m K).", "By the fitted force constants, the lowest optical mode at Γ is 39 cm⁻¹, with 57% of its kinetic energy on Bi, 23% on Se (10% on Se1) and 19% on Sr; and the lowest mode of the waves that double the cell, at q = (1/2, 0, 1/2), is 21 cm⁻¹, with 43% of its kinetic energy on Se (29% on Se3 and 12% on Se2), 30% on Bi and 25% on Cu. Under 40 cm⁻¹ the fit can be off by tens of cm⁻¹, and can hide a weak instability. A mode can be low because its atoms are heavy, so these shares needn't show which atom is held most loosely.", "At 600 K its phonons are strongly damped. Heat then also shifts their frequencies, which is left out, and can change the value by a third or more.", "A separate calculation of its harmonic spectrum, by frozen waves, found no imaginary mode at its own wavevectors."]}, "run_times": {"this_property": ["Drawing of randomly displaced supercells: 1 s on 4 vCPUs (AMD EPYC).", "r²SCAN+rVV10 single point, 122 runs: from 9 s (48 atoms, 4 k-points) to 55 s (60 atoms, 18 k-points) on 16 vCPUs, summing to 44 min.", "r²SCAN DFPT permittivity and Born charges with their ground state (12 atoms, 72 k-points, 275-point k-mesh for the density and further k-points of its own for the field's response): 2.3 min on 16 vCPUs (AMD EPYC).", "phono3py and FourPhonon, phonon Boltzmann transport with three-phonon scattering and randomly sampled four-phonon processes, after a fit of force constants to given forces (12 atoms, 735 three-phonon q-points): 5.2 min on 16 vCPUs (AMD EPYC).", "Together these used 14 vCPU-hours."]}}